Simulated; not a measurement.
{"property": "adsorption energy", "adsorbate": "H2", "adsorbate_name": "hydrogen", "adsorbate_formula": "H2", "surface": "bare Pt(111)", "series": ["Adsorption of light diatomic gases on bare Pt(111), changing the molecule", "Adsorption of H2 on the close-packed faces of bare metals, changing the metal"], "definition": "The energy of the slab with one adsorbate, less those of the relaxed clean slab and the free adsorbate, so that a negative one means binding. It has no zero-point, thermal or spin–orbit term.", "method": "Plane-wave PAW DFT, with a dipole correction and Gaussian smearing of 0.2 eV, extrapolated to none. r²SCAN+rVV10 relaxed the slabs at a cutoff of 570 eV with a Γ-centred 3×3 mesh. rev-vdW-DF2 and vdW-DF2 each relaxed the lowest structure and its references again, with no search of its own (so a looser form may be lower in it) and with the slab scaled to its own lattice, at 510 eV (570 for vdW-DF2). The free adsorbate is in a box, at Γ with 0.01 eV of smearing. The DFT code's cutoffs are the middle of a smooth edge, and its single points have its search for lower electronic states. The slab's runs have no spin.", "slab": "The slab was cut from the bulk crystal, with 4 atomic layers. The lowest 2 are held at the bulk's places. Its cell has 64 Pt, and one adsorbate on one side, which is 0.94 per nm².", "search": "The learned potential PET-MAD with D3 and another learned potential proposed poses from 208 starts and 24 further moves. DFT took a few steps in 8 trials, and went on to relax 6. The search was for the whole molecule, and didn't look for its reactions, whose products may lie much lower. Starts were put in contact, so a barrier may lie between the gas and a structure here.", "known_errors": "Against 16 measured energies of NH₃ and small organic molecules on Cu, Ag, Au and Pt, r²SCAN+rVV10 failed our check. It missed them by 0.22 eV on average (31% of their mean), always binding too strongly, and changes between like cases by 0.22 eV (42%). The other methods' errors in the energies were 11% in rev-vdW-DF2, 34% in vdW-DF2 and 55% in RPBE (4 cases). Against the RPA on its own structures, on Cu, Ru, Mo and TiN, r²SCAN+rVV10 bound molecules more strongly by 0.42 eV on average (44%, in 38 cases), and atoms and radicals by 0.45 eV (12%, in 17). rev-vdW-DF2 did so by 21% and 13%. In 70 random cases, two searches that were at least as thorough as this one differed by over 0.05 eV in five (by up to 1.2 eV, or about 50%), and in a sixth only one of them found a minimum with the molecule whole. So a lower structure is missed in a few per cent or more. In 25 cases, 1.3 to 2 times the area moved the energy by 0.02 eV on average (1%), and 0.19 at most. On ten metallic faces two more held layers moved CO's and O's energies by 0.06 eV on average (2%), and by 0.13 at most.", "notes": ["The energies here count from the unsheared slab, with the crystal's own stacking."], "adsorption_energy_eV": {"r²SCAN+rVV10": -0.08, "rev-vdW-DF2": -0.06, "vdW-DF2": -0.06}, "agreement": "The 3 functionals agree on the sign. They span 0.02 eV, or 25% of r²SCAN+rVV10's value.", "lower_product_from_another_start": {"about": "So in r²SCAN+rVV10 the whole adsorbate is at best metastable. The barrier to this wasn't calculated and may be high, and other products may lie lower.", "binding": "It is split into 2 × H (bonded to the surface's Pt). Within the adsorbate 1 H–H bond opened.", "energy_from_the_same_zero_eV": {"r²SCAN+rVV10": -1.14, "rev-vdW-DF2": -0.9, "vdW-DF2": -0.3}}, "in_r²SCAN+rVV10": {"geometry": {"about": "A bond here is a distance within 0.4 Å of the sum of two covalent radii, or 0.3 Å with H.", "binding": "No atom of it is within bonding distance of the surface, and it has no ordinary hydrogen bond.", "pair_that_comes_nearest_to_a_bond_ang": {"adsorbate H to surface Pt": 2.53}, "height_of_its_lowest_H_over_the_outermost_Pt_ang": 2.53, "its_most_changed_bonds_free_and_adsorbed_ang": {"H–H": [[0.741, 0.75]]}, "largest_move_in_the_slab_but_for_H_ang": {"Pt": 0.01}, "shortest_distance_to_its_periodic_images_ang": 11.1}, "parts_of_the_energy_eV": {"straining_the_slab": 0.0, "straining_the_adsorbate": 0.0, "joining_the_two_in_those_shapes": -0.08}, "rVV10's_term_within_the_whole_eV": -0.05, "bader_charges_e": {"net_on_the_adsorbate's_atoms": 0.0}, "dipole_of_the_free_adsorbate_debye": 0.0, "work_function_clean_and_covered_eV": [5.82, 5.75], "d_band_centre_of_the_clean_site_from_the_fermi_level_eV": {"Pt": -2.36}, "vibrations": {"about": "Harmonic and unscaled. The slab is fixed. Modes against the surface are rough, and those under 100 cm⁻¹ aren't listed.", "free_per_cm": [4434], "adsorbed_per_cm": [4244, 164, 150, 150], "change_of_zero_point_energy_on_adsorption_eV": 0.03}, "structure": {"about": "In Å, from the slab's nearest atom, with z along the outward normal.", "cell_ang": [[11.102, 0.0, 0.0], [-5.551, 9.615, 0.0], [0.0, 0.0, 24.0]], "adsorbate": ["H 0.00 0.01 2.53", "H 0.00 -0.02 3.28"], "nearest_atoms_of_the_slab": ["Pt 0.00 0.00 0.00", "Pt 1.39 2.40 -0.01", "Pt -1.39 2.40 -0.01", "Pt 2.78 0.00 -0.01", "Pt -2.78 0.00 -0.01", "Pt 1.39 -2.41 -0.01", "Pt -1.39 -2.41 -0.01", "Pt 1.39 0.80 -2.29", "Pt -1.39 0.80 -2.29", "Pt 0.00 -1.60 -2.29"]}}, "as_the_other_functionals_relaxed_it": {"rev-vdW-DF2": {"lattice_longer_by_percent": 0.7, "distance_from_its_H_to_Pt_ang": 2.8}, "vdW-DF2": {"lattice_longer_by_percent": 4.9, "distance_from_its_H_to_Pt_ang": 2.96}}, "orbital_levels_from_the_vacuum_eV": {"about": "An empty level within 1.2 eV of the vacuum is left out.", "r²SCAN+rVV10": {"free_adsorbate": {"highest_filled": -10.78}}}, "runs_below": "They are those on the slab with its adsorbate, and any that ran out of memory. The references' had like inputs, and are left out with their warnings. The first steps were stopped after six on purpose, which the DFT code can call a failure.", "run_times": ["relaxations with a learned potential, and not DFT (66 atoms): 20 s on one shared H100.", "search for poses with the learned potential PET-MAD-S 1.6.0 and D3 (66 atoms): 457 s on 16 vCPUs (AMD EPYC).", "r²SCAN+rVV10 first steps from several poses in the DFT code, 3 runs (66 atoms): 286 to 4,069 s each on 8 vCPUs (AMD EPYC, Intel Xeon).", "r²SCAN+rVV10 relaxation, 3 runs (66 atoms): 258 to 789 s each on 8 vCPUs (AMD EPYC, Intel Xeon).", "r²SCAN+rVV10 forces at displaced structures, for vibrations, in the DFT code (66 atoms): 1,687 s on 8 vCPUs (AMD EPYC).", "r²SCAN+rVV10 single point, 3 runs (66 atoms): 274 to 479 s each on 8 vCPUs (AMD EPYC, Intel Xeon).", "rev-vdW-DF2 relaxation, 2 runs (66 atoms): 109 to 374 s each on 8 vCPUs (AMD EPYC, Intel Xeon).", "rev-vdW-DF2 single point, 2 runs (66 atoms): 122 to 173 s each on 8 vCPUs (AMD EPYC, Intel Xeon).", "vdW-DF2 relaxation, 2 runs (66 atoms): 220 to 354 s each on 8 vCPUs (AMD EPYC, Intel Xeon).", "vdW-DF2 single point, 2 runs (66 atoms): 171 to 194 s each on 8 vCPUs (Intel Xeon)."]}